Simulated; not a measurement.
{"formula": "YHAt2", "space_group": "P6_3/mmc", "property": "refractive index and optical absorption", "method": {"name": "r²SCAN with spin–orbit coupling, by independent particles, with the shift that would give HSE06's gap without the coupling, and without excitons, local fields or phonons", "program": "dft", "known_error": "In our tests it missed 15 measured gaps of compounds of Tl, Pb or Bi by 0.4 eV on average, mostly too low, and eight refractive indices were 4% too high."}, "notes": ["Each transition is smeared by 0.1 eV, which limits how well an onset is placed.", "Local fields would lower the index and the absorption most for light polarised perpendicular to its layers. In our tests on four layered semiconductors, that index less the one within the layers was 0.2 to 0.6 too high, so a large birefringence may be half the real one, and a small one many times too small or of the wrong sign.", "The onsets rest on HSE06's gap, which is too narrow in such halides, and leave out excitons, which lower a real edge and so take back part of that error. In our tests on five, that gap lay from 1.5 eV under the measured edge of absorption to 0.3 above it.", "The remaining notes are on the crystal's structure and ground state.", "Nearly all the compounds of At from which the hull is built are copies of like elements' compounds, so a missing competing phase is likelier than usual.", "Spin–orbit coupling, left out unless a result names it, is strong in At. In our r²SCAN tests it raised four astatides' formation energies by 0.2 eV per At atom, lowered KAtF₄'s by as much, and narrowed the astatides' gaps by up to 0.9 eV.", "The gap in r²SCAN+rVV10 is typically 20 to 30% too narrow, by our tests.", "With spin–orbit coupling a gap in r²SCAN+rVV10 is usually too narrow, so it needn't be nearer the real one than the gap without."], "values": {"refractive_index_at_long_wavelengths": 2.54, "electronic_permittivity": 6.47, "refractive_index_at_589_nm": 2.78, "refractive_index_at_589_nm_by_polarisation": {"across c": 2.79, "along c": 2.76}, "birefringence_at_long_wavelengths": 0.009, "birefringence_at_589_nm": 0.031, "abbe_number": null, "onset_of_direct_absorption_at_1_per_μm_eV": 2.81, "onset_above_band_gap_eV": 0.38, "onset_of_direct_absorption_at_10_per_μm_eV": 3.01, "direct_absorption_at_589_nm_per_μm": 0, "efficiency_of_an_ideal_solar_cell_0.5_μm_thick_by_direct_absorption_percent": 6.2}, "structure": {"cell": {"a": 4.054, "c": 15.925}, "sites": [["Y", "2b", 0, 0, 0.25], ["H", "2c", "1/3", "2/3", 0.25], ["At", "4f", "1/3", "2/3", 0.6116]], "relaxed_in": "r²SCAN+rVV10", "starting_structure": "a guess, made by putting other elements into another crystal's structure, with its cell estimated from like compounds, by learned potentials and a fit to DFT's volumes"}, "ground_state": {"method": "r²SCAN+rVV10", "program": "dft", "energy_above_hull_meV_per_atom": 0, "magnetic_order": "none"}, "notes_on_the_results": {"notes": ["Every transition is moved up by 0.31 eV, which without the coupling would make the least direct gap 3.45 eV, as in HSE06. The coupling narrows r²SCAN's least direct gap by 0.74 eV, to 2.40 eV, which the shift makes 2.70 eV. It narrows r²SCAN's band gap by 0.72 eV, and the same change turns the 3.15 eV in HSE06 into 2.43 eV.", "Up to 10 eV, the mean ε₂, smoothed by 0.1 eV, has a peak of 10 at 5.1 eV.", "The mean index rises by 0.2477 from 656 to 486 nm, for an Abbe number of 7.2, which doesn't count, since the crystal absorbs at or near those wavelengths.", "Sunlight (AM1.5G) offers 7.1 mA/cm² above the band gap of 2.43 eV, of which a film 500 nm thick on a mirror, with no reflection at its front, absorbs 3.2 by direct transitions. With only the radiative loss of a perfect absorber with that gap, a film's efficiency would be 6.2%.", "Without the coupling, by the same functional and shift, absorption would reach 1 per μm at 3.46 eV, which is 0.31 eV above its band gap of 3.15 eV; the index at 589 nm would be 2.64; the Abbe number would be 11.8; a film's efficiency would be 1.3%."]}, "run_times": {"this_property": ["r²SCAN single point, 2 runs (8 atoms): 8 s (243 k-points) and 11 s (72 k-points) on 4 vCPUs (Intel Xeon).", "r²SCAN single point with band energies, 3 runs (8 atoms, 72 k-points): from 7 s (bands at 13 k-points) to 13 s (bands at 47 k-points) on 4 vCPUs (Intel Xeon), summing to 27 s.", "HSE06 single point with band energies (8 atoms, 72 k-points, bands at 2 k-points): 43 s on 16 vCPUs (Intel Xeon).", "r²SCAN+SOC single point with band energies (8 atoms, 72 k-points, with a search for the band edges over many further k-points): 3.6 min on 16 vCPUs (Intel Xeon).", "r²SCAN+SOC single point with independent-particle optics (8 atoms, 98 k-points, 12,250-point k-mesh for the optics, 102 empty bands): 32 min on 32 vCPUs (Intel Xeon).", "r²SCAN single point with independent-particle optics (8 atoms, 98 k-points, 12,250-point k-mesh for the optics, 51 empty bands): 4.9 min on 16 vCPUs (Intel Xeon).", "r²SCAN single point with independent-particle optics (8 atoms, 98 k-points, 51 empty bands, k·p interpolation between the k-points): 3.2 min on 4 vCPUs (Intel Xeon).", "Together these used 20 vCPU-hours."]}}